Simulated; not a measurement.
{"formula": "BiZn2SbO6", "space_group": "R3", "property": "surface energy and band edges", "of": {"face": "(0 1 -1 2)", "terminations": ["ZnO, with O at 1.15 Å beneath it as cut", "O, with Zn at 0.32 Å beneath it as cut"]}, "method": {"name": "r²SCAN on a slab", "program": "dft"}, "notes": ["The cut breaks 9.1 Zn–O (1.91 to 2.24 Å) and 6.1 Bi–O (2.23 to 2.57 Å) bonds per nm², for the two new faces together.", "The slab's two sides differ, so its energy and stress are their means, and any pair of numbers is in the order of the terminations.", "The slab is bare and stoichiometric. A learned potential (PET-OMat) chose its cut.", "The values leave out spin–orbit coupling.", "The remaining notes are on the crystal's structure and ground state.", "With spin–orbit coupling a gap in r²SCAN is usually too narrow, so it needn't be nearer the real one than the gap without."], "caution": "Some of these results are doubtful; see the notes after them.", "values": {"mean_surface_energy_J_per_m2": null, "ionisation_energy_eV": null, "electron_affinity_eV": null}, "structure": {"cell": {"a": 5.329, "c": 16.085}, "sites": [["Bi", "3a", 0, 0, 0], ["Zn", "3a", 0, 0, 0.2034], ["Zn", "3a", 0, 0, 0.79], ["Sb", "3a", 0, 0, 0.5177], ["O", "9b", 0.0012, 0.6907, 0.5876], ["O", "9b", 0.0294, 0.3424, 0.1171]], "relaxed_in": "r²SCAN", "starting_structure": "a calculated one from the Alexandria database", "slab": {"atoms": 50, "thickness_A": 20.0, "surface_cell": {"a": 5.33, "b": 6.18, "gamma": 90.0}}}, "ground_state": {"method": "r²SCAN", "program": "dft", "energy_above_hull_meV_per_atom": 60, "magnetic_order": "none"}, "notes_on_the_results": {"notes": ["As cut, the slab has an electric field inside, from a polar cut or from charge that passes between its sides, and it wasn't relaxed. Another termination of this face needn't have one. Such a field tilts a slab's levels, and makes its energy depend on its thickness. So its figures are unreliable, and none is given as a value.", "The remaining notes are on the crystal's structure and ground state.", "Without spin–orbit coupling, a wide gap in r²SCAN of an oxide of Bi is typically within about 10% of the measured edge of absorption."], "on_the_method": {"known_error": "None applies, since it gives no value."}}, "run_times": {"this_property": ["The learned potential PET-OMat, first guess at the structure, which DFT may not use (10 atoms): 11 s on 4 vCPUs (Intel Xeon).", "The learned potential PET-OMat, screening and relaxations of candidate slabs, 6 runs (at most 128 atoms): from 1.8 min (1 face) to 12 min (13 faces) on 16 vCPUs, summing to 25 min.", "r²SCAN single point, 23 runs: from 8 s (20 atoms, 72 k-points) to 5.4 min (120 atoms, 42 k-points, cell with vacuum) on 16 vCPUs, summing to 34 min.", "r²SCAN single point, 6 runs: from 13 s (10 atoms, 120 k-points) to 62 s (40 atoms, 4 k-points, cell with vacuum) on 4 vCPUs, summing to 3.0 min.", "r²SCAN relaxation in a fixed cell, 2 runs (6 k-points, cell with vacuum): 18 s (40 atoms, 7 steps) and 35 s (60 atoms, 9 steps) on 16 vCPUs (AMD EPYC).", "r²SCAN single point with band energies (60 atoms, 12 k-points, bands at 20 k-points, cell with vacuum): 53 s on 16 vCPUs (AMD EPYC).", "r²SCAN single point with band energies, 2 runs (10 atoms, bands at 1 k-point): 5 s (4×4×4 k-mesh) and 12 s (81 k-points) on 4 vCPUs.", "HSE06 single point with band energies (10 atoms, 81 k-points, bands at 4 k-points): 24 s on 16 vCPUs (AMD EPYC).", "HSE06 single point (40 atoms, 4 k-points, cell with vacuum): 41 s on 16 vCPUs (AMD EPYC).", "Together these used 17 vCPU-hours.", "These runs were for 7 cuts of its faces together."]}}